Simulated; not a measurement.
{"formula": "Pd6Cu2Au", "space_group": "Fmmm", "property": "orbital make-up of the electronic states", "method": {"name": "r²SCAN, with Löwdin's projections of the states", "program": "our DFT code", "known_error": "In our tests on 61 crystals, our DFT code and VASP agreed within 0.05 eV on a centre and 1 point on a share nine times in ten, but another choice of orbitals often changes a share by 10 to 60% of itself, and typically moves a centre by 0.1 eV, or by 0.3 for an early metal's d and 0.7 for a metal's p."}, "notes": ["Our DFT code projects the states on free atoms' orbitals, made orthogonal by Löwdin's method, and our own script averages over energy, so counts and shares are approximate.", "A shell's centre is the mean energy of the middle 80% of its filled states, over all its element's atoms, and its marks are the means around their 10% and 90% points. Its count includes its share of the bonds, so a formally empty shell has one too.", "Energies are from the Fermi level, and states are counted down to −12 eV. A shell may have gaps between its marks, so its centre is a mean and needn't be a level. Weight in a distant band can pull a mark far out, and the centre too.", "Densities of states are of both spins, and are converged to about 5%, except beside narrow peaks and in dips. Those at the Fermi level are averaged over about 0.1 eV, so beside a steep edge they take in its tail.", "The rest of the states lies in shells that aren't named, such as most elements' outer s, or in no orbital, as between the atoms. Most metals' empty p shells aren't projected on, so their neighbours' counts and shares take in part of that weight.", "These states are calculated without spin–orbit coupling, which would split Au 5d."], "values": {"filled_shells": {"Pd 4d": {"electrons_per_atom": 9.4, "centre_eV": -2.4, "lower_mark_eV": -4.6, "upper_mark_eV": -0.5}, "Cu 3d": {"electrons_per_atom": 9.8, "centre_eV": -1.96, "lower_mark_eV": -3.5, "upper_mark_eV": -0.7}, "Au 5d": {"electrons_per_atom": 9.7, "centre_eV": -4.32, "lower_mark_eV": -5.5, "upper_mark_eV": -1.4}}, "states_at_the_fermi_level_per_eV_per_atom": 0.92, "mean_states_per_eV_per_atom_in_ranges_from_the_fermi_level": {"−1.5 to 0 eV": 1.94, "−0.3 to 0 eV": 1.53, "0 to 0.3 eV": 0.57, "0 to 1.5 eV": 0.34}, "shares_at_the_fermi_level_percent": {"Pd 4d": 79, "Cu 3d": 7, "Au 5d": 5, "the rest": 10}, "states_at_the_fermi_level_per_eV_per_atom_of_its_element": {"Pd 4d": 1.09, "Cu 3d": 0.27, "Au 5d": 0.43}}, "structure": {"cell": {"a": 3.854, "b": 11.616, "c": 11.671}, "sites": [["Pd", "8h", 0, 0.3332, 0], ["Pd", "16m", 0, 0.162, 0.1698], ["Cu", "8i", 0, 0, 0.3307], ["Au", "4a", 0, 0, 0]], "relaxed_in": "r²SCAN", "starting_structure": "a calculated one from the Alexandria database"}, "ground_state": {"method": "r²SCAN", "program": "our DFT code", "energy_above_hull_meV_per_atom": 14, "magnetic_order": "none"}, "notes_on_the_results": {"notes": ["Within 1.5 eV of the Fermi level the density of states, per eV and atom and averaged over about 0.1 eV, is highest (2.43) at the lower end of that range. Within 1.5 eV of the Fermi level it is lowest (0.25) at the upper end of that range."]}, "run_times": {"this_property": ["Our DFT code, r²SCAN single point with density of states (9 atoms, 10×10×10 k-mesh, 19×19×19 k-mesh for the density of states): 60 s on 16 vCPUs (AMD EPYC)."]}}